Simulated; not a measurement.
{"formula": "LaAu2Zn", "space_group": "Pnma", "property": "relaxed structure and formation energy", "method": {"name": "r²SCAN", "program": "our DFT code", "known_error": "On alloys and other crystals with few anions or none in our tests, it missed measured formation enthalpies by 0.05 eV per atom and volumes by 1.5% on average. Its competing phases and elements may have used any of our builds. Put on one zero, their energies agreed within 0.13 meV per atom in nine of ten, but about one magnetic run in fifty ended in another state."}, "notes": ["The values with spin–orbit coupling rest on a further run, with no atom moved. All the others leave it out. In our tests on six compounds, our DFT code and VASP differed by 0.01 eV per atom on average in the coupling's effect on the formation energy.", "The hull is built from a list of measured and predicted phases of these elements, in the same method. Most of those were relaxed by a learned potential and then loosely by DFT, which in a few left the potential's cell as it was.", "In our tests the cohesive energies of 22 transition metals missed by 0.4 eV per atom on average, and a compound carries its elements' errors in proportion.", "The states at the Fermi level are averaged over about 0.1 eV.", "The formation energy is relative to double hcp La, fcc Au and hcp Zn."], "values": {"formation_energy_eV_per_atom": -0.708, "energy_above_hull_meV_per_atom": 19, "cohesive_energy_eV_per_atom": 3.77, "band_gap_eV": 0.0, "states_at_fermi_level_per_eV_per_atom": 0.44, "unenhanced_sommerfeld_coefficient_mJ_per_K2_per_mol_of_atoms": 1.04, "density_g_per_cm3": 11.67, "volume_Å3_per_atom": 21.28, "magnetic_order": "none", "formation_energy_with_spin_orbit_eV_per_atom": -0.728, "band_gap_with_spin_orbit_eV": 0.0, "states_at_fermi_level_with_spin_orbit_per_eV_per_atom": 0.41, "dimensions_of_bonding": 3, "is_polar": false, "nearest_neighbours_Å": {"Au–Zn": 2.65, "La–Zn": 3.14}, "neighbours": {"La": "3 Zn (1 at 3.14, 1 at 3.20 and 1 at 3.21 Å) and 10 Au at 3.14 to 3.64 Å", "Au": "3 Zn (1 at 2.65, 1 at 2.67 and 1 at 2.80 Å), 4 Au (1 at 2.84, 2 at 3.20 and 1 at 3.26 Å) and 5 La at 3.14 to 3.64 Å", "Zn": "6 Au (2 at 2.65, 2 at 2.67 and 2 at 2.80 Å) and 3 La (1 at 3.14, 1 at 3.20 and 1 at 3.21 Å)"}, "lowest_mixture_of_other_formulas": [{"formula": "La2Au6Zn3", "space_group": "R-3c", "share_of_atoms": 0.44, "formation_energy_eV_per_atom": -0.661, "structure_is_by_analogy": true}, {"formula": "La2Au3Zn", "space_group": "Fmmm", "share_of_atoms": 0.42, "formation_energy_eV_per_atom": -0.825, "structure_is_from": "OQMD"}, {"formula": "La3Au5Zn6", "space_group": "Immm", "share_of_atoms": 0.14, "formation_energy_eV_per_atom": -0.622, "structure_is_by_analogy": true}], "energy_above_that_mixture_meV_per_atom": 16}, "structure": {"cell": {"a": 8.093, "b": 7.276, "c": 5.781}, "sites": [["La", "4c", 0.0463, 0.25, 0.1468], ["Au", "8d", 0.1817, 0.0548, 0.5989], ["Zn", "4c", 0.3856, 0.25, 0.8597]], "relaxed_in": "r²SCAN", "before_relaxation": {"source": "a calculated one from the Open Quantum Materials Database", "space_group": "Pnma", "cell": {"a": 8.155, "b": 7.367, "c": 5.783}, "sites": [["La", "4c", 0.0468, 0.25, 0.1442], ["Au", "8d", 0.1829, 0.0543, 0.6001], ["Zn", "4c", 0.3883, 0.25, 0.8618]]}}, "notes_on_the_results": {"notes": ["DFT reaches this structure both by itself and after a learned potential has taken the relaxation's first steps. No distortion of lower symmetry was looked for, except any that an order of spins or orbitals brings, so the crystal may be unstable against one.", "The crystal lies 19 meV per atom above another structure of this formula, one built by analogy with a form of PrAu₂Zn, in space group Pnma too but with its atoms arranged differently. That structure has a formation energy of −0.727 eV per atom and 21.4 Å³ per atom, and is listed with 16 atoms in its primitive cell. On its own mesh of k-points, that structure's gap is zero in r²SCAN.", "No lower state came from starting with parallel or opposed spins."]}, "run_times": {"relaxation_and_ground_state": ["The learned potential PET-MAD, first guess at the structure, which DFT may not use (16 atoms): 11 s on 4 vCPUs (Intel Xeon).", "Our DFT code, r²SCAN single point, 4 runs (16 atoms): from 19 s (108 k-points, light settings) to 43 s (36 k-points, spin-polarised) on 4 vCPUs (Intel Xeon), summing to 2.0 min.", "Our DFT code, r²SCAN single point, 9 runs: from 19 s (16 atoms, 120 k-points, spin-polarised, light settings) to 2.0 min (32 atoms, 54 k-points, spin-polarised, light settings) on 16 vCPUs (Intel Xeon), summing to 6.1 min.", "Our DFT code, r²SCAN relaxation, 2 runs (16 atoms): 17 s (48 k-points, 4 steps) and 40 s (120 k-points, 7 steps) on 16 vCPUs (Intel Xeon).", "Our DFT code, r²SCAN single point with band energies (16 atoms, 144 k-points, bands at 150 k-points): 32 s on 16 vCPUs (Intel Xeon).", "Our DFT code, r²SCAN single point with density of states (16 atoms, 60 k-points, 480-point k-mesh for the density of states): 28 s on 16 vCPUs (Intel Xeon).", "Our DFT code, r²SCAN+SOC single point with density of states (16 atoms, 60 k-points, 480-point k-mesh for the density of states): 94 s on 16 vCPUs (Intel Xeon).", "Together these used 2.7 vCPU-hours."]}}